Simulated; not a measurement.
{"formula": "CdZn4Se4S", "space_group": "Imm2", "property": "surface energy and band edges", "of": {"face": "(0 1 0)", "termination": "Zn, with Se at 0.09 Å, Se at 1.97 Å, Zn at 2.09 Å and CdS at 4.08 Å beneath it as cut"}, "method": {"name": "r²SCAN on a slab, with HSE06 for the band edges that are marked so", "program": "dft", "known_error": "In our tests on ten faces, ionisation energies were on average 0.4 eV off in HSE06 and 0.8 in r²SCAN, and up to 1.1 and 1.7 too low (MgO), and seven faces' affinities 0.3 and 0.4 eV off on average, and up to 0.9 and 1.2; the surface energy is untested."}, "notes": ["The cut breaks 8.7 Zn–Se (2.45 Å) bonds per nm², for the two new faces together.", "The slab is bare and stoichiometric. A learned potential (PET-OMat) chose its cut and starting positions, from which r²SCAN relaxed it, with its middle held. A reconstruction may have been missed.", "The remaining notes are on the crystal's structure and ground state.", "The gap in r²SCAN is typically 20 to 30% too narrow, by our tests."], "values": {"surface_energy_J_per_m2": 0.43, "ionisation_energy_eV": 5.99, "electron_affinity_eV": 4.23, "ionisation_energy_hse06_eV": 6.34, "electron_affinity_hse06_eV": 4.04, "gap_at_face_eV": 1.75, "tensile_surface_stress_averaged_over_directions_N_per_m": 0.1, "outer_atoms_move_out_from_slab_middle_A": {"Zn": -0.52}}, "structure": {"cell": {"a": 4.03, "b": 20.11, "c": 5.722}, "sites": [["Cd", "2a", 0, 0, 0], ["Zn", "4d", 0, 0.203, 0.0213], ["Zn", "4d", 0, 0.4007, 0.0198], ["Se", "4d", 0, 0.105, 0.2758], ["Se", "4d", 0, 0.3016, 0.2743], ["S", "2b", 0, 0.5, 0.2309]], "relaxed_in": "r²SCAN", "starting_structure": "a calculated one from the Materials Project", "slab": {"atoms": 30, "thickness_A": 30.2, "surface_cell": {"a": 4.03, "b": 5.72, "gamma": 90.0}}}, "ground_state": {"method": "r²SCAN", "program": "dft", "energy_above_hull_meV_per_atom": 13, "magnetic_order": "none"}, "notes_on_the_results": {"notes": ["Another cut of this face gives 0.4 J/m², as the mean of its two sides."]}, "run_times": {"this_property": ["The learned potential PET-OMat, first guess at the structure, which DFT may not use (10 atoms): 9 s on 4 vCPUs (AMD EPYC).", "The learned potential PET-OMat, screening and relaxations of candidate slabs, 3 runs (at most 128 atoms): from 34 s (1 face) to 2.8 min (14 faces) on 16 vCPUs, summing to 4.0 min.", "r²SCAN single point, 8 runs (cell with vacuum): from 24 s (30 atoms, 20 k-points) to 1.9 min (90 atoms, 6 k-points) on 16 vCPUs (AMD EPYC), summing to 7.8 min.", "r²SCAN single point, 9 runs: from 11 s (10 atoms, 48 k-points) to 1.9 min (60 atoms, 3 k-points, cell with vacuum) on 4 vCPUs, summing to 7.1 min.", "r²SCAN relaxation in a fixed cell, 2 runs (20 atoms, 12 k-points, cell with vacuum, 4 steps): 34 to 37 s each on 4 vCPUs.", "r²SCAN relaxation in a fixed cell, 6 runs (cell with vacuum): from 28 s (30 atoms, 12 k-points, 5 steps) to 1.8 min (90 atoms, 4 k-points, 4 steps) on 16 vCPUs (AMD EPYC), summing to 6.2 min.", "r²SCAN single point with band energies, 4 runs (cell with vacuum): from 65 s (30 atoms, 20 k-points, bands at 33 k-points) to 5.4 min (90 atoms, 6 k-points, bands at 14 k-points) on 16 vCPUs (AMD EPYC), summing to 12 min.", "r²SCAN single point with band energies, 2 runs (10 atoms, bands at 1 k-point): 9 s (48 k-points) and 10 s (25 k-points) on 4 vCPUs (AMD EPYC).", "HSE06 single point (10 atoms, 48 k-points): 15 s on 16 vCPUs (AMD EPYC).", "HSE06 single point, 4 runs (cell with vacuum): from 2.2 min (20 atoms, 9 k-points) to 63 min (60 atoms, 3 k-points) on 16 vCPUs (AMD EPYC), summing to 1.7 h.", "Together these used 36 vCPU-hours.", "These runs were for 4 cuts of its faces together."]}}